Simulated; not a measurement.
{"formula": "TaRuAs", "space_group": "P-6m2", "property": "plasma frequency and Fermi velocity", "method": {"name": "r²SCAN", "program": "The DFT code and BoltzTraP2 26.3.1", "known_error": "In our tests on 28 metals, its plasma frequencies missed the measured ones by 13% in the median and were mostly too high, most of all in the magnets Fe and FeSn, at 1.7 and 2.6 times the measured."}, "notes": ["BoltzTraP2 interpolated the bands from 832 irreducible k-points. The sums over the Fermi surface are at 300 K, without spin–orbit coupling. The plasma frequency is Drude's, unscreened. All electrons are taken to have one mean free path λ, which isn't calculated. Correlations that make electrons heavier are left out."], "structure": {"cell": {"a": 4.248, "c": 2.921}, "sites": [["Ta", "1a", 0, 0, 0], ["Ru", "1d", "1/3", "2/3", 0.5], ["As", "1f", "2/3", "1/3", 0.5]], "relaxed_in": "r²SCAN", "starting_structure": "a calculated one from the Alexandria database"}, "values": {"plasma_frequency_eV": 3.55, "rms_fermi_velocity_1e5_m_per_s": 6.18, "resistivity_times_mean_free_path_1e-16_ohm_m2": 25.7, "lowest_plasma_frequency_eV": 3.54, "highest_plasma_frequency_eV": 3.56, "resistivity_times_mean_free_path_along_best_axis_1e-16_ohm_m2": 25.2, "resistivity_times_mean_free_path_along_worst_axis_1e-16_ohm_m2": 25.9}, "ground_state": {"method": "r²SCAN", "program": "dft", "energy_above_hull_meV_per_atom": 137, "magnetic_order": "none"}, "notes_on_the_results": {"notes": ["The plasma frequency is 3.54 eV in the ab plane and 3.56 along c, with a root mean square of 3.55. On their own k-mesh, these sums have 0.19 states per eV and atom at the Fermi level.", "The resistivity times λ is 25.9 × 10⁻¹⁶ Ω m² in the ab plane and 25.2 along c, with a harmonic mean of 25.7.", "The remaining notes are on the crystal's structure and ground state.", "The crystal lies 137 meV per atom above another structure of this formula, one built by analogy with a form of TaRuSb, in space group F-43m."]}, "run_times": {"this_property": ["r²SCAN single point with band energies, 5 runs (3 atoms, 1,134 k-points): from 11 s (bands at 144 k-points) to 28 s (bands at 832 k-points) on 4 vCPUs (Intel Xeon), summing to 83 s.", "BoltzTraP2, band interpolation and Boltzmann transport, 3 runs (3 atoms, 5 bands): from 15 s (832 irreducible k-points) to 18 s (360 irreducible k-points) on 4 vCPUs (Intel Xeon), summing to 49 s.", "Together these used 8.8 vCPU-minutes."]}}